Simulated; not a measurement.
{"formula": "Ba2HfS4", "space_group": "I4/mmm", "property": "surface energy and band edges", "of": {"face": "(0 0 1)", "termination": "S, with Ba at 0.32 Å beneath it as cut"}, "method": {"name": "r²SCAN+rVV10 on a slab, with HSE06 for the band edges that are marked so", "program": "dft", "known_error": "In our tests on ten faces, ionisation energies were on average 0.4 eV off in HSE06 and 0.8 in r²SCAN, and up to 1.1 and 1.7 too low (MgO), and seven faces' affinities 0.3 and 0.4 eV off on average, and up to 0.9 and 1.2; the surface energy is untested."}, "notes": ["The cut breaks 8.2 Ba–S (3.07 Å) bonds per nm², for the two new faces together.", "The slab is bare and stoichiometric. A learned potential (PET-OMat) chose its cut and starting positions, from which r²SCAN+rVV10 relaxed it, with its middle held. A reconstruction may have been missed.", "The values leave out spin–orbit coupling.", "The remaining notes are on the crystal's structure and ground state.", "The gap in r²SCAN+rVV10 is typically 20 to 30% too narrow, by our tests."], "structure": {"cell": {"a": 4.924, "c": 15.735}, "sites": [["Ba", "4e", 0, 0, 0.3579], ["Hf", "2a", 0, 0, 0], ["S", "4c", 0, 0.5, 0], ["S", "4e", 0, 0, 0.1626]], "relaxed_in": "r²SCAN+rVV10", "starting_structure": "a calculated one from the Materials Project", "slab": {"atoms": 21, "thickness_A": 23.6, "surface_cell": {"a": 4.92, "b": 4.92, "gamma": 90.0}}}, "values": {"surface_energy_J_per_m2": 0.5, "ionisation_energy_eV": 4.62, "electron_affinity_eV": 3.48, "ionisation_energy_hse06_eV": 4.93, "electron_affinity_hse06_eV": 3.3, "gap_at_face_eV": 1.14, "tensile_surface_stress_averaged_over_directions_N_per_m": 0.6, "outer_atoms_move_out_from_slab_middle_A": {"S": 0.02}}, "ground_state": {"method": "r²SCAN+rVV10", "program": "dft", "energy_above_hull_meV_per_atom": 1, "magnetic_order": "none"}, "run_times": {"this_property": ["The learned potential PET-OMat, first guess at the structure, which DFT may not use (7 atoms): 9 s on 4 vCPUs (AMD EPYC).", "The learned potential PET-OMat, screening and relaxations of candidate slabs, 3 runs (at most 128 atoms): from 26 s (1 face) to 3.1 min (14 faces) on 16 vCPUs (Intel Xeon), summing to 4.3 min.", "r²SCAN+rVV10 relaxation in a fixed cell (14 atoms, 16 k-points, cell with vacuum, 5 steps): 29 s on 4 vCPUs (AMD EPYC).", "r²SCAN+rVV10 relaxation in a fixed cell, 5 runs (cell with vacuum): from 14 s (21 atoms, 16 k-points, 5 steps) to 86 s (70 atoms, 4 k-points, 7 steps) on 16 vCPUs (AMD EPYC), summing to 3.6 min.", "r²SCAN+rVV10 single point, 8 runs: from 10 s (7 atoms, 63 k-points) to 54 s (28 atoms, 9 k-points, cell with vacuum) on 4 vCPUs (AMD EPYC), summing to 3.2 min.", "r²SCAN+rVV10 single point, 4 runs (cell with vacuum): from 21 s (42 atoms, 4 k-points) to 59 s (70 atoms, 9 k-points) on 16 vCPUs (AMD EPYC), summing to 2.3 min.", "r²SCAN+rVV10 single point with band energies, 3 runs (cell with vacuum): from 18 s (21 atoms, 25 k-points, bands at 17 k-points) to 2.0 min (70 atoms, 9 k-points, bands at 17 k-points) on 16 vCPUs (AMD EPYC), summing to 3.4 min.", "r²SCAN+rVV10 single point with band energies, 2 runs (7 atoms, bands at 1 k-point): 10 s (72 k-points) and 12 s (75 k-points) on 4 vCPUs (AMD EPYC).", "HSE06 single point with band energies (7 atoms, 72 k-points, bands at 2 k-points): 21 s on 16 vCPUs (AMD EPYC).", "HSE06 single point, 3 runs (cell with vacuum): from 47 s (14 atoms, 9 k-points) to 93 min (42 atoms, 4 k-points) on 16 vCPUs (AMD EPYC), summing to 1.7 h.", "Together these used 32 vCPU-hours.", "These runs were for 3 cuts of its faces together."]}}